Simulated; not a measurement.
{"formula": "Zr3GeO8", "space_group": "I-42m", "property": "infrared spectrum", "method": {"name": "r²SCAN, from the harmonic vibrations at Γ and the Born charges", "program": "dft", "known_error": "In our tests of r²SCAN on 200 measured infrared and Raman lines of 41 crystals, half of the frequencies were within 1.6% and nine in ten within 7%, soft ones worst, but no intensity was compared with a measurement."}, "notes": ["By symmetry, the optical modes are 4A1 + 3B1, seen in Raman spectra alone; 6B2 + 9E, seen in both Raman and infrared spectra; and 2A2, seen in neither.", "The lines are at their harmonic, transverse frequencies. Stability away from Γ wasn't calculated. Only some are described one by one, mostly the strongest. Intensities are areas, averaged over directions and for a mole of the formula as it's written. A relative one has the largest as 100, and is null where symmetry forbids the line. Brackets give the direction of the field that is absorbed. Only the main shares of the kinetic energy are given. A line with no motion named may still stretch bonds.", "The remaining notes are on the crystal's structure and ground state.", "The gap in r²SCAN is typically 20 to 30% too narrow, by our tests."], "values": {"infrared_active_lines": 15, "strongest_line_cm-1": 545, "its_intensity_km_per_mol": 4254, "total_intensity_km_per_mol": 13351, "highest_polar_longitudinal_frequency_cm-1": 797, "lines": [{"frequency_cm-1": 134, "symmetry": "B1", "relative_intensity": null, "raman_active": true, "kinetic_energy": "Zr 86%"}, {"frequency_cm-1": 138, "symmetry": "E (⊥ c)", "relative_intensity": 23, "raman_active": true, "kinetic_energy": "Zr 59%, O 36%"}, {"frequency_cm-1": 209, "symmetry": "E (⊥ c)", "relative_intensity": 17, "raman_active": true, "kinetic_energy": "O 57%, Ge 24%, Zr 19%"}, {"frequency_cm-1": 254, "symmetry": "E (⊥ c)", "relative_intensity": 23, "raman_active": true, "kinetic_energy": "Zr 54%, Ge 23%, O 22%"}, {"frequency_cm-1": 268, "symmetry": "B2 (∥ c)", "relative_intensity": 31, "raman_active": true, "kinetic_energy": "O 84%, Zr 15%"}, {"frequency_cm-1": 377, "symmetry": "E (⊥ c)", "relative_intensity": 26, "raman_active": true, "kinetic_energy": "O 90%", "motion": "turns GeO₄ groups"}, {"frequency_cm-1": 420, "symmetry": "E (⊥ c)", "relative_intensity": 21, "raman_active": true, "kinetic_energy": "O 81%", "motion": "bends GeO₄ groups"}, {"frequency_cm-1": 473, "symmetry": "B2 (∥ c)", "relative_intensity": 45, "raman_active": true, "kinetic_energy": "O 84%", "motion": "stretches Zr–O"}, {"frequency_cm-1": 545, "symmetry": "E (⊥ c)", "relative_intensity": 100, "raman_active": true, "kinetic_energy": "O 90%", "motion": "stretches Zr–O"}, {"frequency_cm-1": 763, "symmetry": "A1", "relative_intensity": null, "raman_active": true, "kinetic_energy": "O 100%", "motion": "stretches Ge–O symmetrically"}], "all_absorbing_lines_cm-1": [138, 196, 209, 254, 267, 268, 306, 377, 420, 473, 492, 545, 559, 721, 745], "their_relative_intensities": [23, 1, 17, 23, 4, 31, 0, 26, 21, 45, 7, 100, 8, 1, 6]}, "structure": {"cell": {"a": 5.015, "c": 10.493}, "sites": [["Zr", "2a", 0, 0, 0], ["Zr", "4d", 0, 0.5, 0.25], ["Ge", "2b", 0, 0, 0.5], ["O", "8i", 0.1961, 0.1961, 0.1598], ["O", "8i", 0.2132, 0.2132, 0.4113]], "relaxed_in": "r²SCAN", "starting_structure": "a measured one from the Crystallography Open Database"}, "ground_state": {"method": "r²SCAN", "program": "dft", "energy_above_hull_meV_per_atom": 2, "magnetic_order": "none"}, "notes_on_the_results": {"notes": ["The Born charges, as means over directions and each element's atoms, are 5.38 for Zr, 3.82 for Ge and −2.50 for O."]}, "run_times": {"this_property": ["r²SCAN DFPT Γ-point phonons, permittivity and Born charges with their ground state (12 atoms, 75 k-points, 144-point k-mesh for the field's response in a reduced basis): 1.7 min on 16 vCPUs (AMD EPYC)."]}}